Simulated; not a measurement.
{"formula": "Bi2Fe4O9", "space_group": "Pbam", "property": "each d shell's own U and V, and the gap and moments with them", "method": {"name": "linear response for U and V in r²SCAN, starting from the crystal as relaxed in r²SCAN+U (U = 2.5 eV on Fe)", "program": "dft", "settings": {"element": "Fe"}, "run_in": "r²SCAN+U+V", "as_run": ["The DFT code calculated U and V by linear response in r²SCAN, from small finite shifts of the levels, in the ground state's magnetic order and with no atom moved, and repeated that until they were self-consistent."], "by_quantity": ["band gap, spin moment of Fe: r²SCAN with its own U and V"], "in_general": "U, the repulsion within a d shell, and V, that with the ligands' p shells, come from their occupations' response to shifted levels, self-consistently in r²SCAN, on the ground state's structure and magnetic order. A U belongs to its functional and orbitals, here the 2+ ions'. Gaps missed measured ones by 0.4 eV on average in chlorides, bromides and chalcogenides, and 1 in oxides. MnF₂'s is over 3 eV too narrow. The DFT code calculates the states, their responses and each U and V. Our own scripts take means, gaps and orbitals' shares from its outputs, and the middle of any V that it gives only as a range.", "caveats": ["U and V are calculated, but the orbitals on which they act were chosen here partly for giving gaps nearer to some measured ones, perhaps including this crystal's."]}, "notes": ["The DFT code calculated U and V by linear response in r²SCAN, from small finite shifts of the levels, in the ground state's magnetic order and with no atom moved, and repeated that until they were self-consistent."], "values": {"mean_U_by_linear_response_in_r²SCAN_in_eV": 5.61, "mean_V_to_the_ligands_by_linear_response_in_r²SCAN_in_eV": 1.19, "band_gap_by_r²SCAN+U+V_in_eV": 3.29, "band_gap_by_r²SCAN+U_with_its_own_U_and_no_V_in_eV": 3.29, "largest_moment_of_an_atom_by_r²SCAN+U+V_in_μB": 4.01}, "structure": {"cell": {"a": 8.036, "b": 8.462, "c": 6.036}, "sites": [["Bi", "4g", 0.1796, 0.3245, 0], ["Fe", "4e", 0, 0, 0.2592], ["Fe", "4h", 0.1474, 0.6638, 0.5], ["O", "2d", 0, 0.5, 0.5], ["O", "4g", 0.1503, 0.0692, 0], ["O", "4h", 0.134, 0.0931, 0.5], ["O", "8i", 0.1304, 0.7938, 0.2415]], "relaxed_in": "r²SCAN+U (U = 2.5 eV on Fe)", "starting_structure": "a measured one from the Crystallography Open Database"}, "notes_on_the_results": {"notes": ["U: Fe1 5.41 and Fe2 5.81 eV. V: Fe–O 1.80 eV at 1.82 Å and 0.83 eV at 2.07 Å, with 0.84 to 1.48 eV at lengths between.", "Raising the d levels of one Fe atom drives electrons out of its shell at 0.167 per eV with the potential held, and at 0.0911 once the other electrons have responded, on average over the Fe atoms. U is roughly the difference of those two rates' reciprocals.", "Occupations of the natural d orbitals, out of 1: Fe1, 5.67 electrons, majority 1.00 × 5 and minority 0.26, 0.23, 0.07 × 3; Fe2, 5.76 electrons, majority 0.99 × 5 and minority 0.21, 0.19 × 2, 0.10 × 2.", "Band gap: U and V give 3.29 eV, the same U alone gives 3.29 eV, and plain r²SCAN gives 1.62 eV.", "Moments within atomic spheres, with U and V, with the same U alone and with neither, in turn: Fe1 4.01, 4.06 and 3.83; Fe2 3.75, 3.85 and 3.55 μB.", "Within 0.3 eV of the k-mesh's band edges, the valence band is 82% O p and 8% Fe d, and the conduction band 16% Fe d, 10% O p and 74% other orbitals. Here d is counted on the 2+ ions' orbitals, and the other orbitals are all the rest, such as s bands and the other cations' empty shells. So large a U sinks the filled d levels too far: the top came out mostly O p even in oxides whose real top is a 3d shell's, such as LiCoO₂, so this can't show whether the real top is d or p."]}, "run_times": {"this_calculation": ["r²SCAN+U+V self-consistent Hubbard parameters by finite-difference linear response with ground states and bands (60 atoms, 2×2×2 k-mesh, spin-polarised): 86 min on 60 vCPUs (Intel Xeon)."]}}